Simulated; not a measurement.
{"formula": "La12MgIn3", "space_group": "P4/mmm", "property": "relaxed structure and formation energy", "method": {"name": "r²SCAN", "program": "dft", "known_error": "On alloys and other crystals with few anions or none in our tests, it missed measured formation enthalpies by 0.05 eV per atom and volumes by 1.5% on average. Its competing phases and elements may have used any of our builds. Put on one zero, their energies agreed within 0.13 meV per atom in nine of ten, but about one magnetic run in fifty ended in another state."}, "notes": ["A learned potential took the relaxation's first steps, and DFT finished it. No distortion of lower symmetry was looked for, except any that an order of spins or orbitals brings, so the crystal may be unstable against one.", "The hull is built from a list of measured and predicted phases of these elements, in the same method. Most of those were relaxed by a learned potential and then loosely by DFT, which in a few left the potential's cell as it was.", "The states at the Fermi level are averaged over about 0.1 eV.", "A label such as La1 counts that element's sites, in the structure's order.", "The formation energy is relative to double hcp La, hcp Mg and tetragonal In.", "Our list of phases has no other structure of this formula, so none was compared."], "caution": "Some of these results are doubtful; see the notes after them.", "structure": {"cell": {"a": 5.106, "c": 20.274}, "sites": [["La", "1a", 0, 0, 0], ["La", "1b", 0, 0, 0.5], ["La", "2g", 0, 0, 0.2486], ["La", "4i", 0, 0.5, 0.1271], ["La", "4i", 0, 0.5, 0.3755], ["Mg", "1c", 0.5, 0.5, 0], ["In", "1d", 0.5, 0.5, 0.5], ["In", "2h", 0.5, 0.5, 0.2511]], "relaxed_in": "r²SCAN", "before_relaxation": {"source": "a calculated one from the Alexandria database", "space_group": "P4/mmm", "cell": {"a": 5.09, "c": 20.255}, "sites": [["La", "1a", 0, 0, 0], ["La", "1b", 0, 0, 0.5], ["La", "2g", 0, 0, 0.2503], ["La", "4i", 0, 0.5, 0.1271], ["La", "4i", 0, 0.5, 0.3754], ["Mg", "1c", 0.5, 0.5, 0], ["In", "1d", 0.5, 0.5, 0.5], ["In", "2h", 0.5, 0.5, 0.2503]]}}, "values": {"formation_energy_eV_per_atom": -0.297, "energy_above_hull_meV_per_atom": 16, "cohesive_energy_eV_per_atom": 3.8, "band_gap_eV": 0.0, "states_at_fermi_level_per_eV_per_atom": 1.19, "unenhanced_sommerfeld_coefficient_mJ_per_K2_per_mol_of_atoms": 2.81, "density_g_per_cm3": 6.4, "volume_Å3_per_atom": 33.03, "magnetic_order": "ferrimagnetic", "kind_of_order_is_decided_in_this_method": false, "net_moment_μB_per_formula_unit": 0.45, "dimensions_of_bonding": 3, "is_polar": false, "nearest_neighbours_Å": {"La–La": 3.55, "La–In": 3.58, "La–Mg": 3.61}, "neighbours": {"La1": "4 Mg at 3.61 Å and 8 La at 3.63 Å [cuboctahedron]", "La2, La3 and La5": "8 La at 3.55 to 3.62 Å and 4 In at 3.59 to 3.61 Å [cuboctahedron]", "La4": "8 La (2 at 3.55, 4 at 3.61 and 2 at 3.63 Å), 2 In at 3.58 Å and 2 Mg at 3.63 Å [cuboctahedron]", "Mg": "12 La (4 at 3.61 and 8 at 3.63 Å) [cuboctahedron]", "In1 and In2": "12 La at 3.58 to 3.61 Å [cuboctahedron]"}, "lowest_mixture_of_other_formulas": [{"formula": "La3In", "space_group": "P6_3/mmc", "share_of_atoms": 0.75, "formation_energy_eV_per_atom": -0.392, "structure_is_by_analogy": true}, {"formula": "La4Mg", "space_group": "I4/mmm", "share_of_atoms": 0.208, "formation_energy_eV_per_atom": -0.065, "structure_is_from": "the Materials Project"}, {"formula": "LaMg", "space_group": "Pm-3m", "share_of_atoms": 0.042, "formation_energy_eV_per_atom": -0.125, "structure_is_from": "the Materials Project"}], "energy_above_that_mixture_meV_per_atom": 16}, "notes_on_the_results": {"notes": ["The La₃In in the mixture lies 6 meV per atom below a measured form, which is in space group Pm-3m (COD 1538828).", "The relaxed crystal is itself among the listed phases, one from Alexandria.", "The magnetic order is undecided, since the lowest states are too close to rank with confidence. DFT often gives a metal weak moments that the real one lacks, so this one's may not be real."]}, "run_times": {"relaxation_and_ground_state": ["The learned potential PET-MAD, first guess at the structure, which DFT may not use (16 atoms): 14 s on 4 vCPUs (AMD EPYC).", "r²SCAN single point, 4 runs (16 atoms): from 9 s (64 k-points, light settings) to 67 s (64 k-points, spin-polarised, light settings) on 4 vCPUs, summing to 3.1 min.", "r²SCAN single point, 15 runs (spin-polarised): from 20 s (32 atoms, 32 k-points, light settings) to 1.8 min (16 atoms, 400 k-points) on 16 vCPUs, summing to 13 min.", "r²SCAN relaxation (16 atoms, 72 k-points, spin-polarised, 4 steps): 44 s on 16 vCPUs (AMD EPYC).", "r²SCAN single point with band energies (16 atoms, 400 k-points, bands at 62 k-points, spin-polarised): 2.3 min on 16 vCPUs (AMD EPYC).", "Together these used 4.6 vCPU-hours."]}}